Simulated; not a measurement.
{"formula": "V3Sb", "space_group": "Pm-3n", "property": "phonon-limited electrical resistivity", "method": {"name": "Harmonic phonons and their coupling to the electrons by linear response in PBEsol, with spin–orbit coupling, and then the Boltzmann equation, whose result our own script scales to the converged plasma energy", "program": "dft", "known_error": "In our tests on 16 heavy metals it gave 0.6 to 1.3 times the measured resistivities, and typically 0.85 times."}, "notes": ["The mesh of phonons stands for a supercell 15 Å wide. The electrons' smearing of 0.4 eV, with which the phonons were calculated, can hide a weak charge-density wave. For the sums over the Fermi surface, the phonons and their coupling were interpolated onto a much denser mesh.", "The wire is a square one along an edge of the cubic cell, whose walls scatter every electron diffusely. Wires in other directions may differ: in our two tests on cubic metals, they gave up to 7% more in NiAl, and about twice as much in ReO₃.", "In our tests on 19 superconductors, which were without spin–orbit coupling, λ in PBEsol missed the value inferred from experiment by a factor of 1.4 on average.", "It's in PBEsol since the DFT code's linear response in r²SCAN doesn't take spin–orbit coupling."], "caution": "Some of these results are doubtful; see the notes after them.", "values": {"resistivity_300K_microohm_cm": 95, "resistivity_rise_300K_percent_per_K": 0.39, "resistivity_77K_microohm_cm": 10, "resistivity_of_8nm_wire_along_best_of_three_axes_300K_microohm_cm": 120, "current_weighted_mean_free_path_300K_nm": 3.4, "drude_lifetime_300K_fs": 13, "electronic_thermal_conductivity_by_wiedemann_franz_300K_W_per_m_K": 7.7, "plasma_energy_eV": 2.0, "root_mean_square_fermi_speed_1e6_m_per_s": 0.22, "states_of_both_spins_at_fermi_level_per_eV_per_atom": 0.45, "electron_phonon_coupling_lambda": 0.37, "transport_electron_phonon_coupling": 0.36, "phonon_energy_below_which_half_of_the_transport_coupling_lies_meV": 29, "phonon_energy_below_which_half_of_the_resistivity_at_77K_lies_meV": 17}, "structure": {"cell": {"a": 4.905}, "sites": [["V", "6c", 0.25, 0, 0.5], ["Sb", "2a", 0, 0, 0]], "relaxed_in": "r²SCAN", "starting_structure": "a measured one from the Crystallography Open Database"}, "ground_state": {"method": "r²SCAN", "program": "dft", "energy_above_hull_meV_per_atom": 0, "magnetic_order": "none"}, "notes_on_the_results": {"notes": ["The values aren't for the structure given, but for the one to which it relaxes again in PBEsol without spin–orbit coupling, where its volume is 2.1% smaller.", "In μΩ cm, the resistivity is 1207 times the transport coupling, λ_tr, over the square of the plasma energy in eV, times 0.92 for how fully 300 K excites the phonons, and times 0.97 for the rest: the current favours the states that scatter least, and the bands change within kT of the Fermi level. The rise with temperature and the value at 77 K are by Ziman's formula, which at 77 K lay 10 to 80% above the full Boltzmann equation in our tests.", "The mean free path isn't scaled to the converged plasma energy, and its convergence with the mesh for the Fermi surface wasn't checked. With an eighth of the points on the mesh for the Fermi surface, the resistivity comes out 4% higher, and the wire's differs by 6%. The full mesh's density of states is within 3% of the converged one. The phonons' own mesh wasn't refined. The phonons were calculated directly at none of the wavevectors that would double the primitive cell, so an instability there could be missed."]}, "run_times": {"this_property": ["PBEsol single point, 2 runs (8 atoms): 4 s (5×5×5 k-mesh) and 5 s (686 k-points) on 4 vCPUs (Intel Xeon 6975P-C).", "PBEsol relaxation (8 atoms, 500 k-points, 5 steps): 6 s on 4 vCPUs (Intel Xeon 6975P-C).", "PBEsol+SOC DFPT electron–phonon coupling with its ground state, Boltzmann resistivity and Eliashberg equations (8 atoms, 6×6×6 k-mesh, 3×3×3 q-mesh, 18×18×18 fine k- and q-mesh): 7.1 h on 60 vCPUs (Intel Xeon).", "Together these used 425 vCPU-hours."]}}